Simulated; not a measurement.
{"formula": "HfSnO4", "space_group": "Cmmm", "property": "surface energy and band edges", "of": {"face": "(1 1 0)", "terminations": ["O, with Hf at 0.94 Å beneath it as cut", "O, with Sn at 0.93 Å beneath it as cut"]}, "method": {"name": "r²SCAN on a slab, with HSE06 for the band edges that are marked so", "program": "dft", "known_error": "In our tests on ten faces, ionisation energies were on average 0.4 eV off in HSE06 and 0.8 in r²SCAN, and up to 1.1 and 1.7 too low (MgO), and seven faces' affinities 0.3 and 0.4 eV off on average, and up to 0.9 and 1.2; the surface energy is untested."}, "notes": ["The band edges are the crystal's own, and leave out the face's states in the gap, which either side may hold.", "The cut breaks 6.5 Hf–O (2.09 Å) and 6.5 Sn–O (2.06 Å) bonds per nm², for the two new faces together.", "The slab's two sides differ, so its energy and stress are their means, and any pair of numbers is in the order of the terminations.", "The slab is bare and stoichiometric. A learned potential (PET-OMat) chose its cut and starting positions, from which r²SCAN relaxed it, with its middle held. A reconstruction may have been missed.", "The values leave out spin–orbit coupling.", "The remaining notes are on the crystal's structure and ground state.", "The gap in r²SCAN is typically 20 to 30% too narrow, by our tests."], "values": {"mean_surface_energy_J_per_m2": 1.45, "ionisation_energy_eV": [8.14, 8.41], "electron_affinity_eV": [5.09, 5.36], "ionisation_energy_hse06_eV": [8.96, 9.24], "electron_affinity_hse06_eV": [4.84, 5.12], "empty_surface_states_below_conduction_bottom_eV": 0.16, "mean_tensile_surface_stress_averaged_over_directions_N_per_m": 1.2, "outer_atoms_move_out_from_slab_middle_A": [{"O": 0.03}, {"O": 0.13}]}, "structure": {"cell": {"a": 6.779, "b": 6.831, "c": 3.201}, "sites": [["Hf", "2a", 0, 0, 0], ["Sn", "2c", 0.5, 0, 0.5], ["O", "4h", 0.1957, 0, 0.5], ["O", "4i", 0, 0.3062, 0]], "relaxed_in": "r²SCAN", "starting_structure": "a calculated one, made by putting other elements into a structure from the Materials Project or the Crystallography Open Database and relaxing it with the learned potential PET-OMat", "slab": {"atoms": 30, "thickness_A": 24.1, "surface_cell": {"a": 3.2, "b": 4.81, "gamma": 90.0}}}, "ground_state": {"method": "r²SCAN", "program": "dft", "energy_above_hull_meV_per_atom": 26, "magnetic_order": "none"}, "run_times": {"this_property": ["The learned potential PET-OMat, first guess at the structure, which DFT may not use (6 atoms): 8 s on 4 vCPUs (AMD EPYC).", "The learned potential PET-OMat, screening and relaxations of candidate slabs, 3 runs (at most 128 atoms): from 48 s (1 face) to 3.5 min (13 faces) on 16 vCPUs (AMD EPYC), summing to 5.2 min.", "r²SCAN relaxation in a fixed cell, 3 runs (cell with vacuum, 5 steps): from 20 s (30 atoms, 15 k-points) to 27 s (18 atoms, 20 k-points) on 4 vCPUs, summing to 69 s.", "r²SCAN relaxation in a fixed cell, 3 runs (cell with vacuum): from 27 s (42 atoms, 15 k-points, 7 steps) to 32 s (30 atoms, 20 k-points, 5 steps) on 16 vCPUs (AMD EPYC), summing to 86 s.", "r²SCAN single point, 11 runs: from 2 s (6 atoms, 175 k-points) to 59 s (42 atoms, 21 k-points, cell with vacuum) on 4 vCPUs, summing to 4.3 min.", "r²SCAN single point, 2 runs (30 atoms, 35 k-points, cell with vacuum): 28 to 30 s each on 16 vCPUs (AMD EPYC).", "r²SCAN single point with band energies, 3 runs (cell with vacuum): from 35 s (42 atoms, 21 k-points, bands at 28 k-points) to 38 s (30 atoms, 35 k-points, bands at 37 k-points) on 16 vCPUs (AMD EPYC), summing to 1.8 min.", "r²SCAN single point with band energies, 2 runs (6 atoms, bands at 1 k-point): 5 s (64 k-points) and 8 s (108 k-points) on 4 vCPUs (AMD EPYC).", "HSE06 single point (6 atoms, 64 k-points): 5 s on 16 vCPUs (AMD EPYC).", "HSE06 single point, 3 runs (cell with vacuum): from 85 s (18 atoms, 12 k-points) to 4.5 min (30 atoms, 8 k-points) on 16 vCPUs (AMD EPYC), summing to 10 min.", "Together these used 5.7 vCPU-hours.", "These runs were for 3 cuts of its faces together."]}}